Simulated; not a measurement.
{"material": "A free film of polar orthorhombic (Pca2₁) HfO2 with (011) faces, 12 layers of cations thick, at its crystal's own lattice, with 1 × (F⁻ added on the polarisation's positive face and O replaced by F on its negative one) in the cell", "series": ["A free film of polar orthorhombic (Pca2₁) HfO2 with (011) faces, at its crystal's own lattice, with 1 × (F⁻ added on the polarisation's positive face and O replaced by F on its negative one) in the cell. What changes is the thickness.", "A free film of polar orthorhombic (Pca2₁) HfO2 with (011) faces, 12 layers of cations thick, at its crystal's own lattice. What changes is what cancels the polarisation's bound charge.", "A free film of a compound in the phase polar orthorhombic (Pca2₁) with (011) faces, 12 layers of cations thick, at its crystal's own lattice, with 1 × (F⁻ added on the polarisation's positive face and O replaced by F on its negative one) in the cell. What changes is the compound."], "method": "Plane-wave PAW DFT in VASP 6.6.1, with static nuclei and a 600 eV cutoff, on a neutral periodic film of Hf24O47F2 with 14 Å of vacuum and a dipole correction. It was cut from the crystal's r²SCAN+rVV10 structure (indexed on a cell of 5.225, 5.015 and 5.038 Å at 90.0°, 90.0° and 90.0°), with a face of 5.225 × 7.108 Å at 90.0°. Energies are on a 2×1 k-mesh that is shifted off Γ. Levels are on a 2×2 one with Γ, which can miss a band's edge, and so are HSE06's energies, as differences from r²SCAN+rVV10's. One-shot HSE06 is HSE06's energy and levels on r²SCAN+rVV10's orbitals, without self-consistency. There is no vibrational energy, substrate or electrode. The learned potential PET-MAD, with an electrostatic term of ours, relaxed 768 arrangements of a face on 1 cut of the crystal, with the inside held, and then 30 whole films. With its steps, r²SCAN+rVV10 relaxed 1 structure. No larger cell was searched, and no other phase unless the film fell into it. Every atom was free, with no symmetry. The other functionals' values are single points on that structure and on its crystal's. By our own marks, a film keeps its phase if at most a twentieth of its middle layers' bonds break, as few are new, and as vectors they lie within 0.35 Å of the crystal's on average. A bond that moves by over 1.2 Å counts as broken.", "known_errors": ["We have no measured energy for this sort of ending.", "The crystals' ionisation energies in HSE06, one-shot or self-consistent, against 9 from photoemission on oxides and GaN: 7% off on average (our mark is 10%), and 3 are too large in size; the changes between them are 71% off (mark 50%), and 24 of 27 go the right way. This missed our marks.", "A search with twice the effort, from another seed, found a lower form, by over 0.02 J/m², in 3 of 34 films with an ending or moved ions that keep their phase. The largest gain was 0.09 J/m², or 8% of their mean surface energy.", "The records give the forms so found, but a film with no such start may have missed as much.", "In PBEsol, Quantum ESPRESSO's energies for each area differ from VASP's by 1.1% on average, in 82 of our bare films.", "On average over the 348 of our bare HfO2 films that had both, one-shot HSE06 differs from self-consistent HSE06 by 0.3% in the energy for each area, +0.05 eV (+0.6%) in the ionisation energy and +0.13 eV (+2.5%) in the gap.", "Another code, our DFT code, with its own PAW files, puts the polar, antipolar and tetragonal crystals' r²SCAN+rVV10 energies over the monoclinic's within 2.1 meV per cation of VASP's, and within 3.5%."], "doubts": ["Some of these results are doubtful; see the notes after them."], "thickness_at_the_crystal's_density_nm": 2.13, "r²SCAN+rVV10_phase": "Of the 81 bonds that its middle has as cut, it has broken 0, and it has made 0 new. As vectors they lie 0.03 Å from the crystal's. The coordination there is 6.8. So it keeps its phase.", "energies": {"about": "The film's energy over that of its crystal and the gases, for the area of its two faces, so it's their mean. The cell takes up 2 HF and gives off 1 H2O, as free molecules at 0 K.", "surface_energy_J_per_m2": {"r²SCAN+rVV10": 1.269, "r²SCAN": 1.019, "PBEsol": 0.956, "LDA": 1.144, "one-shot HSE06": 0.915, "spread_as_percent_of_the_main_value": 28}, "the_compound's_usual_phase": "monoclinic (P2₁/c)", "the_film's_energy_over_that_phase's_crystal_and_the_gases_meV_per_cation": {"r²SCAN+rVV10": 289.9, "r²SCAN": 258.5, "PBEsol": 244.7, "LDA": 269.5, "one-shot HSE06": 248.7}, "its_own_crystal's_part_of_that_meV_per_cation": {"r²SCAN+rVV10": 44.8, "r²SCAN": 61.7, "PBEsol": 60.0, "LDA": 48.6, "one-shot HSE06": 71.9}, "energy_of_the_change_from_the_bare_film_eV": {"for": "each pair of charges", "r²SCAN+rVV10": -4.865, "r²SCAN": -4.751, "PBEsol": -4.454, "LDA": -4.652, "one-shot HSE06": -4.444, "methods_agree_on_the_sign": "yes"}}, "r²SCAN+rVV10_stress": {"about": "The film's stress beyond its crystal's, as the mean of its two faces. It's positive where a face would shrink, and x is along the cell's first axis.", "surface_stress_N_per_m": {"xx": -0.12, "yy": 4.15, "xy": 0.03}}, "r²SCAN+rVV10_polarisation": {"the_crystal's_bound_charge_by_formal_charges": "0.91 e on each face of the cell (39 μC/cm²), positive on the bottom", "opposite_charge_of_the_moved_ions_e": 1, "cations'_mean_shift_against_the_anions_along_x_y_and_the_normal_A": {"in_the_crystal": [0.0, 0.204, -0.203], "in_the_film's_middle": [-0.002, 0.201, -0.218]}, "about_that_shift": "The film's is the crystal's, plus the mean change in each middle cation's offset from the centre of the 8 anions that are its nearest in the unstrained crystal.", "that_shift_in_the_middle_along_the_crystal's_as_percent_of_it": 103}, "levels_eV": {"the_top's_vacuum_over_the_bottom's": {"r²SCAN+rVV10": -2.26, "r²SCAN": -2.27, "PBEsol": -2.1, "LDA": -2.04}, "about_the_edges": "Against the vacuum beside each face. The film's own edges are its last filled and first empty levels, wherever in the film they lie. The crystal's edges are those of the bulk, placed by the mean potential at the middle layers' cations, so they leave out surface states and confinement.", "the_film's_own_edges": {"r²SCAN+rVV10": {"top": {"ionisation_energy": 5.95, "electron_affinity": 1.88}, "bottom": {"ionisation_energy": 8.21, "electron_affinity": 4.15}, "gap": 4.06}, "one-shot HSE06": {"top": {"ionisation_energy": 6.7, "electron_affinity": 1.43}, "bottom": {"ionisation_energy": 8.96, "electron_affinity": 3.7}, "gap": 5.27}}, "the_crystal's_edges": {"r²SCAN+rVV10": {"top": {"ionisation_energy": 6.55, "electron_affinity": 1.55}, "bottom": {"ionisation_energy": 8.82, "electron_affinity": 3.81}, "gap": 5.01}, "one-shot HSE06": {"top": {"ionisation_energy": 7.31, "electron_affinity": 1.04}, "bottom": {"ionisation_energy": 9.57, "electron_affinity": 3.3}, "gap": 6.27}}, "change_in_the_crystal's_ionisation_energy_from_the_bare_film_as_the_faces'_mean": {"r²SCAN+rVV10": 1.25, "one-shot HSE06": 1.25, "methods_agree_on_the_sign": "yes"}}, "r²SCAN+rVV10_structure": {"about": "Coordinations are Hoppe's effective ones, with their weighted bond lengths. An anion's charge is Bader's, with its hydrogens'. A face's anions are those down to 1.2 Å under its outer layer of cations.", "space_group_within_0.05_A": "P1", "its_cut_leaves_two_like_faces": false, "the_crystal": {"coordination": 6.8, "bond_A": 2.131, "bader_charge_e": 2.66, "anions": ["4 O on 3 cations at 2.10 Å, -1.32 e", "4 O on 4 cations at 2.17 Å, -1.34 e"]}, "layers_of_cations_from_the_top": {"coordination": [5.3, 6.8, 6.7, 6.8, 6.8, 6.8, 6.8, 6.8, 6.7, 6.8, 6.5, 5.5], "bond_A": [2.073, 2.133, 2.129, 2.13, 2.131, 2.131, 2.131, 2.132, 2.132, 2.134, 2.126, 2.066], "bader_charge_e": [2.61, 2.68, 2.66, 2.66, 2.66, 2.66, 2.66, 2.66, 2.66, 2.66, 2.64, 2.63]}, "spacings_between_them_A": [1.607, 1.855, 1.755, 1.791, 1.77, 1.785, 1.763, 1.807, 1.728, 1.965, 1.391], "their_changes_from_the_crystal's_percent": [-9.6, 4.4, -1.2, 0.8, -0.4, 0.4, -0.8, 1.7, -2.8, 10.6, -21.7], "each_face's_anions_and_any_foreign_ones_inside": {"top": ["1 F on 2 cations at 2.19 Å, -0.78 e", "1 O on 2 cations at 2.02 Å, -1.27 e", "3 O on 3 cations at 2.11 Å, -1.31 e"], "bottom": ["1 F on 1 cation at 1.90 Å, -0.69 e", "1 O on 2 cations at 1.97 Å, -1.25 e", "3 O on 3 cations at 2.09 Å, -1.29 e"]}, "cell_A": [[5.225, 0.0, 0.0], [0.0, 7.108, 0.0], [0.0, 0.0, 36.0]], "fractional_positions": {"O": "0.4295 0.9719 0.8061; 0.2679 0.4957 0.7930; 0.7360 0.4541 0.7855; 0.1280 0.2049 0.7561; 0.2278 0.7489 0.7430; 0.6362 0.1384 0.7410; 0.7263 0.7133 0.7345; 0.3603 0.4601 0.7083; 0.8639 0.3926 0.6943; 0.2621 0.0006 0.6934; 0.7607 0.9594 0.6842; 0.1268 0.7131 0.6578; 0.2329 0.2530 0.6438; 0.6265 0.6366 0.6436; 0.7337 0.2144 0.6357; 0.3680 0.9629 0.6089; 0.2624 0.5040 0.5945; 0.8654 0.8907 0.5943; 0.7629 0.4642 0.5863; 0.1282 0.2135 0.5596; 0.2333 0.7556 0.5451; 0.6289 0.1414 0.5449; 0.7336 0.7148 0.5367; 0.3671 0.4647 0.5102; 0.8658 0.3923 0.4957; 0.2617 0.0065 0.4956; 0.7619 0.9663 0.4874; 0.1269 0.7153 0.4612; 0.2333 0.2578 0.4463; 0.6297 0.6451 0.4461; 0.7347 0.2163 0.4381; 0.3713 0.9649 0.4126; 0.2653 0.5115 0.3968; 0.8733 0.8924 0.3961; 0.7582 0.4689 0.3891; 0.1267 0.2182 0.3635; 0.6179 0.1329 0.3476; 0.2414 0.7633 0.3462; 0.7394 0.7182 0.3381; 0.8516 0.3763 0.3055; 0.3148 0.4727 0.3042; 0.2506 0.0209 0.2963; 0.7517 0.9728 0.2868; 0.6753 0.6186 0.2554; 0.1666 0.7387 0.2550; 0.2550 0.2543 0.2436; 0.7685 0.2426 0.2412", "F": "0.8817 0.8696 0.7894; 0.9930 0.9434 0.1939", "Hf": "0.4561 0.2321 0.7854; 0.5119 0.7161 0.7835; 0.0147 0.4859 0.7452; 0.9647 0.9680 0.7345; 0.4600 0.7341 0.6900; 0.5302 0.2276 0.6866; 0.0308 0.9920 0.6407; 0.9646 0.4732 0.6384; 0.4652 0.2428 0.5916; 0.5300 0.7244 0.5879; 0.0309 0.4939 0.5426; 0.9648 0.9760 0.5387; 0.4649 0.7447 0.4928; 0.5295 0.2267 0.4893; 0.0304 0.9953 0.4434; 0.9637 0.4780 0.4407; 0.4664 0.2415 0.3940; 0.5346 0.7339 0.3897; 0.0333 0.5053 0.3481; 0.9612 0.9875 0.3397; 0.4676 0.7511 0.2923; 0.5266 0.2332 0.2863; 0.0017 0.4745 0.2570; 0.0232 0.0213 0.2443"}}, "notes_on_the_results": {"doubts": ["The bare film that its change counts from is only metastable, 0.36 J/m² over one that has left the phase, in r²SCAN+rVV10."]}, "run_times": ["a crystal's r²SCAN+rVV10 relaxation in VASP, with steps from PET-MAD (12 atoms): 430 s on 8 vCPUs (AMD EPYC).", "a search of the faces with the learned potential PET-MAD, 5 runs (72 to 73 atoms): 231 to 968 s each on 16 vCPUs (AMD EPYC, Intel Xeon).", "a film's r²SCAN+rVV10 relaxation in VASP, with steps from PET-MAD, 11 runs (72 to 73 atoms): 694 to 4,775 s each on 16 vCPUs (AMD EPYC, Intel Xeon).", "relaxations with the learned potential PET-MAD, 3 runs (72 to 73 atoms): 60 to 126 s each on 8 vCPUs (AMD EPYC).", "a film's single points in VASP, in r²SCAN+rVV10, r²SCAN, PBEsol and the LDA, with Bader's charges by critic2, 2 runs (72 to 73 atoms): 1,261 to 2,604 s each on 16 vCPUs (AMD EPYC, Intel Xeon).", "a film's one-shot HSE06 single point in VASP, after one in r²SCAN+rVV10 (73 atoms): 1,279 s on 32 vCPUs (AMD EPYC).", "a crystal's single points in VASP, in r²SCAN+rVV10, r²SCAN, PBEsol and the LDA, with Bader's charges by critic2, 2 runs (12 atoms): 138 to 257 s each on 8 vCPUs (AMD EPYC, Intel Xeon).", "a crystal's one-shot HSE06 single point in VASP, after one in r²SCAN+rVV10, 3 runs (12 atoms): 124 to 135 s each on 8 vCPUs (AMD EPYC, Intel Xeon).", "a crystal's r²SCAN+rVV10 relaxation in VASP, with steps from PET-MAD (12 atoms): 473 s on 16 vCPUs (AMD EPYC).", "a crystal's single points in VASP, in r²SCAN+rVV10, r²SCAN, PBEsol and the LDA, with Bader's charges by critic2 (12 atoms): 176 s on 16 vCPUs (AMD EPYC).", "a film's one-shot HSE06 single point in VASP, after one in r²SCAN+rVV10 (72 atoms): 1,988 s on 16 vCPUs (AMD EPYC).", "a molecule's r²SCAN+rVV10 relaxation in VASP, and its single points in the other functionals, 2 runs (2 to 3 atoms): 457 to 496 s each on 16 vCPUs (AMD EPYC)."]}